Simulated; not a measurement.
{"formula": "La2MgTiO6", "space_group": "P2_1/c", "property": "elastic stiffness", "method": {"name": "r²SCAN, from the stresses under strains of about 1% with the atoms relaxed, at 0 K", "program": "dft", "known_error": "In our tests of r²SCAN on semiconductors and insulators without moments, the bulk modulus was typically 6% from the measured one (167 crystals), and the shear modulus 4%, mostly too high (57)."}, "notes": ["The constants are the independent ones, in Voigt's notation, with x along a and y in the plane of a and b.", "The first three moduli are a polycrystal's, as Hill's means of Reuss's and Voigt's bounds, and they give the sound speeds and the Debye temperature. The hydrostatic bulk modulus is a single crystal's, in the limit of zero pressure. The minimum conductivity is Cahill's estimate of what vibrations alone would carry in the same solid fully disordered, at high temperature, and isn't the crystal's.", "An elastically stable crystal can still have unstable vibrations.", "The remaining notes are on the crystal's structure and ground state.", "In a wide-gap oxide of Ti, V, Nb, Ta, Mo or W, the gap in r²SCAN is typically 0 to 15% below the measured edge of absorption, by our tests."], "structure": {"cell": {"a": 5.559, "b": 5.587, "c": 9.624, "beta": 125.19}, "sites": [["La", "4e", 0.2562, 0.032, 0.7495], ["Mg", "2a", 0, 0, 0], ["Ti", "2d", 0.5, 0, 0.5], ["O", "4e", 0.1795, 0.0172, 0.257], ["O", "4e", 0.2635, 0.7087, 0.0404], ["O", "4e", 0.3341, 0.2212, 0.0421]], "relaxed_in": "r²SCAN", "starting_structure": "a measured one from the Crystallography Open Database"}, "values": {"bulk_modulus_GPa": 158, "shear_modulus_GPa": 90.9, "young_modulus_GPa": 229, "poisson_ratio": 0.26, "elastically_stable": true, "elastic_constants_GPa": {"C11": 302, "C12": 103, "C13": 117, "C22": 238, "C23": 91.1, "C33": 271, "C44": 105, "C55": 101, "C66": 84.5, "C15": -2.1, "C25": 1.4, "C35": -2.6, "C46": -0.1}, "density_g_per_cm3": 6.06, "hydrostatic_bulk_modulus_GPa": 157, "bulk_modulus_bounds_GPa": [157, 159], "shear_modulus_bounds_GPa": [90.2, 91.6], "universal_anisotropy_index": 0.09, "bulk_over_shear_modulus": 1.74, "young_moduli_along_x_y_z_GPa": [232, 191, 213], "linear_compressibilities_along_x_y_z_per_TPa": [1.57, 2.71, 2.1], "longitudinal_sound_speed_km_per_s": 6.79, "transverse_sound_speed_km_per_s": 3.87, "mean_sound_speed_km_per_s": 4.3, "debye_temperature_K": 556, "minimum_lattice_thermal_conductivity_W_per_m_K": 1.5}, "ground_state": {"method": "r²SCAN", "program": "dft", "energy_above_hull_meV_per_atom": 0, "magnetic_order": "none"}, "run_times": {"this_property": ["r²SCAN relaxation in a fixed cell for the elastic constants, 9 runs (20 atoms, 72 k-points): from 13 s to 35 s (both of those: 4 steps) on 16 vCPUs, summing to 3.6 min."]}}